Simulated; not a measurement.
{"formula": "Ti3WB4", "space_group": "Pm", "property": "surface energy and work function", "of": {"face": "(0 0 1)", "terminations": ["half a plane of Ti, with B at 0.89 Å, B at 1.25 Å, Ti at 2.12 Å and W at 2.99 Å beneath it as cut", "half a plane of Ti, with Ti at 0.91 Å, B at 1.77 Å, B at 2.14 Å and W at 3.03 Å beneath it as cut"]}, "method": {"name": "r²SCAN on a slab", "program": "dft", "known_error": "In our r²SCAN tests, work functions were 0.2 eV too low on average and up to 0.7 (37 faces of 16 crystals), and five elements' mean surface energies within 21% of measurement; compounds' are untested."}, "notes": ["The surface stress is rough: in our test on one face of a metal, it went from 0.8 to 1.9 N/m with the mesh and the thickness.", "The cut leaves half of one plane on each side, and a face that ends in a whole plane can have very different values.", "The slab's two sides differ, so its energy and stress are their means, and any pair of numbers is in the order of the terminations.", "The slab is bare and stoichiometric. A learned potential (PET-OMat) chose its cut and starting positions, from which r²SCAN relaxed it, with its middle held. A reconstruction may have been missed, and no other thickness was tried.", "The values leave out spin–orbit coupling."], "structure": {"cell": {"a": 4.536, "b": 3.045, "c": 6.019, "beta": 90.39}, "sites": [["Ti", "1a", 0, 0, 0], ["Ti", "1a", 0.26, 0, 0.4964], ["Ti", "1b", 0.5042, 0.5, 0.849], ["W", "1b", 0.7563, 0.5, 0.3516], ["B", "1a", 0.479, 0, 0.1434], ["B", "1a", 0.7754, 0, 0.6415], ["B", "1b", 0.2756, 0.5, 0.204], ["B", "1b", 0.9809, 0.5, 0.7019]], "relaxed_in": "r²SCAN", "starting_structure": "a guess, made by putting other elements into another crystal's structure, and relaxing or resizing it with learned potentials", "slab": {"atoms": 48, "thickness_A": 18.1, "surface_cell": {"a": 3.05, "b": 9.07, "gamma": 90.0}}}, "values": {"mean_surface_energy_J_per_m2": 3.87, "work_function_eV": [3.15, 3.77], "mean_tensile_surface_stress_averaged_over_directions_N_per_m": 1.2, "outer_atoms_move_out_from_slab_middle_A": [{"Ti": -0.12}, {"Ti": -0.07}]}, "ground_state": {"method": "r²SCAN", "program": "dft", "energy_above_hull_meV_per_atom": 0, "magnetic_order": "none"}, "notes_on_the_results": {"notes": ["The cut breaks 47.1 Ti–B (2.33 to 2.53 Å), 29.0 Ti–Ti (2.83 to 3.26 Å) and 7.2 Ti–W (3.21 to 3.23 Å) bonds per nm², for the two new faces together.", "Another cut of this face gives 3.96 J/m², as the mean of its two sides."]}, "run_times": {"this_property": ["The learned potential PET-OMat, first guess at the structure, which DFT may not use (8 atoms): 10 s on 4 vCPUs (AMD EPYC).", "The learned potential PET-OMat, screening and relaxations of candidate slabs, 3 runs (at most 112 atoms): from 44 s (1 face) to 2.4 min (15 faces) on 16 vCPUs (Intel Xeon), summing to 3.9 min.", "r²SCAN relaxation in a fixed cell, 5 runs (cell with vacuum): from 20 s (24 atoms, 72 k-points, 5 steps) to 2.0 min (48 atoms, 48 k-points, 7 steps) on 16 vCPUs, summing to 4.9 min.", "r²SCAN single point, 9 runs: from 10 s (8 atoms, 2,430 k-points) to 59 s (48 atoms, 108 k-points, cell with vacuum) on 16 vCPUs, summing to 4.6 min.", "Together these used 3.6 vCPU-hours.", "These runs were for 5 cuts of its faces together."]}}